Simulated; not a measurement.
{"formula": "Cs2SrGeBr6", "space_group": "Fm-3m", "property": "band gap", "method": {"name": "HSE06, without phonons or spin–orbit coupling, but for the values that name the coupling", "program": "dft"}, "structure": {"cell": {"a": 11.431}, "sites": [["Cs", "8c", 0.25, 0.25, 0.25], ["Sr", "4a", 0, 0, 0], ["Ge", "4b", 0.5, 0.5, 0.5], ["Br", "24e", 0.2586, 0, 0]], "relaxed_in": "r²SCAN+rVV10", "starting_structure": "a calculated one from the Alexandria database"}, "values": {"band_gap_eV": 4.03, "gap_type": "direct", "valence_top_at": "L", "conduction_bottom_at": "L", "least_direct_gap_eV": 4.03, "band_gap_with_spin_orbit_eV": 4.0}, "ground_state": {"method": "r²SCAN+rVV10", "program": "dft", "energy_above_hull_meV_per_atom": 47, "band_gap_eV": 3.53, "magnetic_order": "none"}, "notes_on_the_results": {"notes": ["The gap with spin–orbit coupling is HSE06's, less the 0.03 eV that the coupling takes from the gap in r²SCAN on this structure."], "on_the_method": {"known_error": "In our tests on ten ionic halides to which it gave 4 to 6 eV, HSE06 was 1.1 to 2.6 eV narrower than the measured band gap."}}, "run_times": {"this_property": ["HSE06 single point with band energies (10 atoms, 16 k-points, bands at 2 k-points): 12 s on 16 vCPUs (Intel Xeon).", "r²SCAN single point, 2 runs (10 atoms): 8 s (5×5×5 k-mesh) and 10 s (3×3×3 k-mesh) on 4 vCPUs.", "r²SCAN single point with band energies, 2 runs (10 atoms, 3×3×3 k-mesh): 8 s (bands at 12 k-points) and 17 s (bands at 22 k-points) on 4 vCPUs.", "r²SCAN+SOC single point with band energies (10 atoms, 3×3×3 k-mesh, with a search for the band edges over many further k-points): 11 s on 16 vCPUs (Intel Xeon).", "Together these used 9.0 vCPU-minutes.", "Of these, the runs added for a study of the band edges with spin–orbit coupling (methods run: r²SCAN, r²SCAN+SOC) used 5.8 vCPU-minutes.", "A calculation may also rest on runs that weren't added for it."]}}